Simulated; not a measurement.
{"formula": "YFeB2", "space_group": "Pnma", "property": "orbital make-up of the electronic states", "method": {"name": "r²SCAN, with Löwdin's projections of the states", "program": "our DFT code", "known_error": "In our tests on 61 crystals, our DFT code and VASP agreed within 0.05 eV on a centre and 1 point on a share nine times in ten, but another choice of orbitals often changes a share by 10 to 60% of itself, and typically moves a centre by 0.1 eV, or by 0.3 for an early metal's d and 0.7 for a metal's p."}, "notes": ["Our DFT code projects the states on free atoms' orbitals, made orthogonal by Löwdin's method, and our own script averages over energy, so counts and shares are approximate.", "A shell's centre is the mean energy of the middle 80% of its filled states, over all its element's atoms, and its marks are the means around their 10% and 90% points. Its count includes its share of the bonds, so a formally empty shell has one too.", "Energies are from the Fermi level, and states are counted down to −12 eV, or −17 for Y 4d and B 2p. A shell may have gaps between its marks, so its centre is a mean and needn't be a level. Weight in a distant band can pull a mark far out, and the centre too.", "Densities of states are of both spins, and are converged to about 5%, except beside narrow peaks and in dips. Those at the Fermi level are averaged over about 0.1 eV, so beside a steep edge they take in its tail.", "The rest of the states lies in shells that aren't named, such as most elements' outer s, or in no orbital, as between the atoms. Most metals' empty p shells aren't projected on, so their neighbours' counts and shares take in part of that weight.", "The d shell of Y is wide enough to take in part of the neighbours' states, so its weight in the filled states and at the Fermi level can be too high.", "The remaining notes are on the crystal's structure and ground state.", "r²SCAN puts the magnetic metals Cr, Fe and Co too low in energy beside many of their compounds, so one that has been made can seem unstable, most of all where that element is among its competing phases.", "r²SCAN can give a metal moments that are too large, or that the real one lacks, and can choose the wrong order."], "values": {"filled_shells": {"Y 4d": {"electrons_per_atom": 2.1, "centre_eV": -2.76, "lower_mark_eV": -7.8, "upper_mark_eV": -0.6}, "Fe 3d": {"electrons_per_atom": 6.7, "centre_eV": -2.34, "lower_mark_eV": -4.4, "upper_mark_eV": -0.6}, "B 2p": {"electrons_per_atom": 2.6, "centre_eV": -3.79, "lower_mark_eV": -8.1, "upper_mark_eV": -1.1}}, "states_at_the_fermi_level_per_eV_per_atom": 0.27, "mean_states_per_eV_per_atom_in_ranges_from_the_fermi_level": {"−1.5 to 0 eV": 0.59, "−0.3 to 0 eV": 0.43, "0 to 0.3 eV": 0.26, "0 to 1.5 eV": 0.38}, "shares_at_the_fermi_level_percent": {"Fe 3d": 57, "Y 4d": 18, "B 2p": 18, "the rest": 7}, "states_at_the_fermi_level_per_eV_per_atom_of_its_element": {"Y 4d": 0.2, "Fe 3d": 0.63, "B 2p": 0.099}}, "structure": {"cell": {"a": 5.865, "b": 5.213, "c": 6.188}, "sites": [["Y", "4c", 0.0065, 0.25, 0.1551], ["Fe", "4c", 0.1791, 0.25, 0.6832], ["B", "8d", 0.1252, 0.5834, 0.4564]], "relaxed_in": "r²SCAN", "starting_structure": "a calculated one, made by putting other elements into a structure from the Materials Project or the Crystallography Open Database and relaxing it with the learned potential PET-OMat"}, "ground_state": {"method": "r²SCAN", "program": "our DFT code", "energy_above_hull_meV_per_atom": 61, "magnetic_order": "antiferromagnetic"}, "notes_on_the_results": {"notes": ["Within 1.5 eV of the Fermi level the density of states, per eV and atom and averaged over about 0.1 eV, is highest (0.76) at −1.35 eV. Within 1.5 eV of the Fermi level it is lowest (0.24) at +0.05 eV."]}, "run_times": {"this_property": ["Our DFT code, r²SCAN single point with density of states (16 atoms, 252 k-points, 1,573-point k-mesh for the density of states, spin-polarised): 2.1 min on 16 vCPUs (AMD EPYC)."]}}